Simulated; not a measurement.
{"formula": "AgHg2GaSe4", "space_group": "I-42m", "property": "surface energy and work function", "of": {"face": "(1 1 0)", "termination": "half a plane of Hg, with Se at 0.13 Å beneath it as cut"}, "method": {"name": "r²SCAN+rVV10 on a slab", "program": "dft", "known_error": "In our r²SCAN tests, work functions were 0.2 eV too low on average and up to 0.7 (37 faces of 16 crystals), and five elements' mean surface energies within 21% of measurement; compounds' are untested."}, "notes": ["The surface stress is rough: in our test on one face of a metal, it went from 0.8 to 1.9 N/m with the mesh and the thickness.", "The cut leaves half of one plane on each side, and a face that ends in a whole plane can have very different values.", "The cut breaks 8.0 Hg–Se (2.66 Å) and 4.0 Ag–Se (2.64 Å) bonds per nm², for the two new faces together.", "The slab is bare and stoichiometric. A learned potential (PET-OMat) chose its cut and starting positions, from which r²SCAN+rVV10 relaxed it. A reconstruction may have been missed, and no other thickness was tried.", "The values leave out spin–orbit coupling.", "The remaining notes are on the crystal's structure and ground state.", "r²SCAN+rVV10 puts Cu's and Ag's filled d levels too high, so such a compound's gap is typically 0.6 to 1.1 eV too narrow, and can close."], "caution": "Some of these results are doubtful; see the notes after them.", "values": {"surface_energy_J_per_m2": 0.44, "work_function_eV": null, "tensile_surface_stress_averaged_over_directions_N_per_m": 0.4, "outer_atoms_move_out_from_slab_middle_A": {"Hg": -0.96}}, "structure": {"cell": {"a": 6.063, "c": 11.613}, "sites": [["Ag", "2a", 0, 0, 0], ["Hg", "4d", 0, 0.5, 0.25], ["Ga", "2b", 0, 0, 0.5], ["Se", "8i", 0.2346, 0.2346, 0.3849]], "relaxed_in": "r²SCAN+rVV10", "starting_structure": "a calculated one, made by putting other elements into a structure from the Materials Project or the Crystallography Open Database and relaxing it with the learned potential PET-OMat", "slab": {"atoms": 24, "thickness_A": 12.9, "surface_cell": {"a": 7.22, "b": 7.22, "gamma": 107.1}}}, "ground_state": {"method": "r²SCAN+rVV10", "program": "dft", "energy_above_hull_meV_per_atom": 14, "magnetic_order": "none"}, "notes_on_the_results": {"notes": ["The crystal has next to no gap, but the slab has one of 1.11 eV, and its Fermi level is taken at the middle of that. So its levels are unreliable, and aren't given as values.", "Relaxing moves Hg atoms by up to 1.2 Å, so the values are of a face that has rearranged, and may no longer end as it was cut.", "Another cut of this face gives 0.39 J/m², as the mean of its two sides."]}, "run_times": {"this_property": ["The learned potential PET-OMat, first guess at the structure, which DFT may not use (8 atoms): 11 s on 4 vCPUs (Intel Xeon).", "The learned potential PET-OMat, screening and relaxations of candidate slabs, 3 runs (at most 112 atoms): from 48 s (1 face) to 5.3 min (13 faces) on 16 vCPUs (AMD EPYC), summing to 7.5 min.", "r²SCAN+rVV10 relaxation in a fixed cell, 2 runs (cell with vacuum): 71 s (24 atoms, 36 k-points, 6 steps) and 7.5 min (48 atoms, 18 k-points, 12 steps) on 16 vCPUs.", "r²SCAN+rVV10 single point, 3 runs: from 62 s (24 atoms, 81 k-points, cell with vacuum) to 2.2 min (48 atoms, 45 k-points, cell with vacuum) on 16 vCPUs (AMD EPYC), summing to 4.8 min.", "r²SCAN+rVV10 single point (8 atoms, 972 k-points): 3.4 min on 4 vCPUs (Intel Xeon Platinum 8488C).", "r²SCAN+rVV10 single point with band energies (24 atoms, 81 k-points, bands at 16 k-points, cell with vacuum): 58 s on 16 vCPUs (AMD EPYC).", "r²SCAN+rVV10 relaxation in a fixed cell, 2 runs (24 atoms, 25 k-points, cell with vacuum): 50 s (5 steps) and 74 s (6 steps) on 16 vCPUs (AMD EPYC).", "r²SCAN+rVV10 single point, 3 runs: from 20 s (8 atoms, 1,024 k-points) to 83 s (24 atoms, 64 k-points, cell with vacuum) on 16 vCPUs (AMD EPYC), summing to 2.7 min.", "r²SCAN+rVV10 single point with band energies, 2 runs (24 atoms, 64 k-points, cell with vacuum): 69 s (bands at 13 k-points) and 2.0 min (bands at 20 k-points) on 16 vCPUs (AMD EPYC).", "Together these used 8.2 vCPU-hours.", "These runs were for 4 cuts of its faces together."]}}